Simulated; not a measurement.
{"property": "core-level binding energies and their shifts (XPS)", "surface": "α-cristobalite SiO₂(101) with 4.9 single silanols per nm²", "species": "Mg(iPr-amd)2 (bis(N,N'-diisopropylacetamidinato)magnesium), adsorbed whole. Its Mg is bonded to 1 O of the surface. It accepts 2 hydrogen bonds.", "structure_from": "r²SCAN+rVV10 in our DFT code relaxed it, after a search with a learned potential. It's the lowest structure found in which the adsorbate stays whole, but the search also met a lower product of a reaction. In that functional it lies at -1.56 eV from the clean slab and the free adsorbate.", "series": ["Core levels after adsorption of compounds of Mg on α-cristobalite SiO₂(101) with 4.9 single silanols per nm², changing the ligands", "Core levels after adsorption of the compounds M(iPr-amd)2 on α-cristobalite SiO₂(101) with 4.9 single silanols per nm², changing the central atom M"], "slab": "The slab was cut from the bulk crystal, with two sheets of tetrahedra. Its lowest layers are held at the bulk's places, and their cut bonds are capped with H. Its top was annealed with the learned potential PET-MAD-S 1.6, and r²SCAN+rVV10 then chose among several forms. Here its cell has 64 O, 32 Si, 50 H, Mg, 16 C and 4 N in all, on 1.63 nm², which makes 0.61 of the added species per nm².", "definition": "A binding energy is the energy that takes one electron out of that atom's core shell, with the other electrons relaxed and the nuclei held, as in the main line of an X-ray photoelectron spectrum (XPS). It counts from the clean face's vacuum level, with the substrate's own lines held where they are on the clean face, as spectra are aligned in practice. A measured spectrum counts from the sample's Fermi level, and so lies several eV lower, so it's the distances between the lines here, the substrate's included, that compare with one. A shift is this line less the other, so that a positive one is a higher binding energy. Its initial-state part is the change in the depth of the shell's Kohn–Sham level without a hole, and its final-state part is the rest, which is negative where the hole is better screened. Satellites, multiplets and vibrations are left out.", "method": "Plane-wave PAW DFT in VASP 6.6.1, in r²SCAN, HSE06 and PBEsol, all on that one structure, with a cutoff of 450 eV, real-space projectors, Gaussian smearing of 0.05 eV, the Γ point, and the Coulomb kernel cut off across the vacuum. The PAW files are O, Si_GW, H, Mg_GW, C and N_GW. Each energy is the difference of two self-consistent total energies, with and without the hole (ΔSCF). The hole is spherical and has no spin, and the rest of the core is frozen. The runs have no spin. The electron leaves the slab. Our own classical correction turns the thin slab, with a hole in every cell, into a thick solid with one hole. It treats the hole as a charge in a layered dielectric (after Komsa and Pasquarello, Phys. Rev. Lett. 110, 095505, 2013), whose permittivity is the slab's own answer to a field in r²SCAN. With a hole the bands' fillings are held, with few or no empty bands, so VASP's warnings of too few bands and of their order are expected. The energy is minimised until a step gains under 3 meV, or for at most 16 steps (twice, if those still gain over 30), in PBEsol from the ground state's orbitals, and then in each other functional from the last one's. That aims at the state which grows out of the ground state, though where the hole pulls an empty level down, electrons can drift into it. Charges are Bader's, from critic2, and count the hole's own. They're only a rough guide to a shift, since a hole makes its atom's basin swell, and the border between two atoms of one element moves easily. So a species' gain of Bader electrons overstates what the hole draws from the slab, most of all where its atom is bonded to the surface. A bond here is a distance within about 0.4 Å of the sum of two covalent radii.", "scale": "The calculation gives only differences, so each functional is made to match one measured line of each element, which no shift depends on: Mg 2p3/2 at 49.5 eV from the Fermi level in magnesium (as given by the X-Ray Data Booklet), with HSE06 made to match r²SCAN on MgCp2 gas instead; N 1s at 405.52 eV in NH3 gas (as given by Jana and Herbert, 2023); C 1s at 290.84 eV in CH4 gas (as given by Wang and Chong, 2025); O 1s at 539.9 eV in H2O gas (as given by Ozaki et al., 2016); Si 2p3/2 at 107.1 eV in SiH4 gas (our estimate from the 107.3 eV that Ozaki et al., 2016 give for Si 2p, which we take for the doublet's centre). ", "known_errors": "Our lab check was on OH, water and small molecules on oxides, half of them on TiO₂. r²SCAN missed 14 measured shifts between two lines of one element in one sample by 0.30 eV on average, or 11% of their mean size (HSE06 by 0.31 eV and PBEsol by 0.29 eV), and by 1.1 at most, and had the right sign in 14 of the 14 of 0.2 eV or more. It missed 4 distances between lines of unlike elements by 0.34 eV on average, or 0.16% (HSE06 by 0.26 eV and PBEsol by 0.53 eV), and by 0.5 at most. That met our own marks. It had no case like this one, with such a species on this sort of substrate, so these values' errors may be larger. The scale of Mg is set in a metallic crystal, and carries over to other materials less well. On such scales r²SCAN's binding energies of gases were off from measurements by -0.1 to +0.1 eV for Sn, -1.2 to -0.3 eV for Ti, -1.1 to -0.3 eV for Cr, +0.3 to +0.4 eV for Fe and +0.2 to +0.9 eV for Co (at most 0.3%), and no other element was tested. A distance between such a line and another element's has that error too, and shifts between like compounds should be surer. On the molecules by which we chose the PAW files, r²SCAN's shifts differed on average from those of all-electron PySCF, whose whole core relaxes, by 0.29 eV for Mg (12%; 4 molecules; 0.07 eV in the final-state part alone), 0.04 eV for N (1%; 8 molecules; 0.02 eV in the final-state part alone), 0.05 eV for C (1%; 10 molecules; 0.03 eV in the final-state part alone), 0.03 eV for O (2%; 8 molecules; 0.05 eV in the final-state part alone) and 0.18 eV for Si (7%; 6 molecules; 0.11 eV in the final-state part alone). In tests on a few insulators and semiconductors, a line moved by 0.03 eV on average and 0.16 at most with the holes twice as far apart, at the same coverage (21 holes, in PBEsol); by 0.03 eV on average and 0.10 at most with a thicker slab (9 holes, in PBEsol); by 0.01 eV on average and 0.08 at most with a finer k-mesh (15 holes, in PBEsol); by 0.03 eV on average and 0.13 at most with a cutoff of 600 eV and exact projectors (9 holes, in r²SCAN). Between our thin slabs of one compound, the distance of the substrate's own lines from each other varies by up to about 0.4 eV (0.7 in SrTiO₃). No shift of a surface species from a free molecule was checked against measurements, and such a one also has the error of the face's vacuum level. The lines are for this coverage, and include the field of the species in the other cells. In three PBEsol tests outside metals, a quarter of the coverage moved a line by 0.14 to 0.37 eV, or 14 to 27% of the species' change to the vacuum level. A line also depends on its structure: bonds 0.02 Å shorter moved one molecule's Hf 4f by 0.22 eV.", "substrate": {"about": "Its own lines are of a hole on one atom near the clean slab's middle, which is only 4 Å under its outermost atoms, moved by their initial-state shifts to the mean of that element's atoms there.", "binding_energy_eV": {"Si 2p3/2": {"r²SCAN": 108.64, "HSE06": 108.69, "PBEsol": 108.4}, "O 1s": {"r²SCAN": 537.97, "HSE06": 537.95, "PBEsol": 537.94}}, "electronic_permittivity_in_the_slab's_middle_in_r²SCAN": 2.2, "change_of_the_vacuum_level_from_the_clean_face's_in_r²SCAN_eV": -0.63}, "lines": [{"line": "Mg 2p3/2", "atom": "Mg1", "which_is": "Mg in Mg(iPr-amd)2, bonded to 4 N, and to O of the surface", "atoms_like_it_with_itself": 1, "bond_lengths_ang": {"N": [2.09, 2.14, 2.16, 2.32], "surface O": [2.12]}, "height_over_the_clean_face's_outermost_heavy_atom_ang": 1.8, "binding_energy_eV": {"r²SCAN": 55.74, "HSE06": 55.85, "PBEsol": 55.51}, "shifts": [{"from": "free Mg(iPr-amd)2's Mg bonded to 4 N", "eV": {"r²SCAN": 0.9, "HSE06": 0.95, "PBEsol": 0.81}, "initial-state_part_in_r²SCAN_eV": 1.37, "final-state_part_in_r²SCAN_eV": -0.47}], "in_r²SCAN": {"bader_charge_without_and_with_the_hole_e": [1.67, 2.21], "species'_gain_of_bader_electrons_with_the_hole": 0.1, "correction_for_the_hole's_images_already_included_eV": 2.24}}, {"line": "N 1s", "atom": "N2", "which_is": "N in Mg(iPr-amd)2, bonded to 2 C and Mg", "atoms_like_it_with_itself": 4, "bond_lengths_ang": {"C": [1.36, 1.47], "Mg": [2.16]}, "hydrogen_bonds": ["accepted from O, 1.61 Å from the H"], "height_over_the_clean_face's_outermost_heavy_atom_ang": 2.1, "binding_energy_eV": {"r²SCAN": 403.07, "HSE06": 403.09, "PBEsol": 403.21}, "shifts": [{"from": "free Mg(iPr-amd)2's N bonded to 2 C and Mg", "eV": {"r²SCAN": 0.45, "HSE06": 0.47, "PBEsol": 0.43}, "initial-state_part_in_r²SCAN_eV": 1.01, "final-state_part_in_r²SCAN_eV": -0.56}], "in_r²SCAN": {"bader_charge_without_and_with_the_hole_e": [-1.39, -1.25], "species'_gain_of_bader_electrons_with_the_hole": 0.11, "range_of_the_like_atoms'_initial-state_shifts_from_this_one_eV": [-0.06, 0.05], "correction_for_the_hole's_images_already_included_eV": 2.26}}, {"line": "C 1s", "atom": "C3", "which_is": "C in Mg(iPr-amd)2, bonded to H, N and 2 C", "atoms_like_it_with_itself": 4, "bond_lengths_ang": {"H": [1.1], "N": [1.46], "C": [1.52, 1.53]}, "height_over_the_clean_face's_outermost_heavy_atom_ang": 3.0, "binding_energy_eV": {"r²SCAN": 290.95, "HSE06": 291.01, "PBEsol": 290.99}, "shifts": [{"from": "free Mg(iPr-amd)2's C bonded to H, N and 2 C", "eV": {"r²SCAN": 0.06, "HSE06": 0.08, "PBEsol": 0.03}, "initial-state_part_in_r²SCAN_eV": 0.61, "final-state_part_in_r²SCAN_eV": -0.55}], "in_r²SCAN": {"bader_charge_without_and_with_the_hole_e": [0.47, -0.69], "species'_gain_of_bader_electrons_with_the_hole": 0.07, "range_of_the_like_atoms'_initial-state_shifts_from_this_one_eV": [-0.02, 0.13], "correction_for_the_hole's_images_already_included_eV": 2.31}}, {"line": "C 1s", "atom": "C4", "which_is": "C in Mg(iPr-amd)2, bonded to 2 N and C", "atoms_like_it_with_itself": 2, "bond_lengths_ang": {"N": [1.31, 1.36], "C": [1.51]}, "height_over_the_clean_face's_outermost_heavy_atom_ang": 2.6, "binding_energy_eV": {"r²SCAN": 291.81, "HSE06": 292.01, "PBEsol": 291.76}, "shifts": [{"from": "free Mg(iPr-amd)2's C bonded to 2 N and C", "eV": {"r²SCAN": 0.18, "HSE06": 0.2, "PBEsol": 0.15}, "initial-state_part_in_r²SCAN_eV": 0.76, "final-state_part_in_r²SCAN_eV": -0.58}], "in_r²SCAN": {"bader_charge_without_and_with_the_hole_e": [1.17, -0.2], "species'_gain_of_bader_electrons_with_the_hole": 0.09, "range_of_the_like_atoms'_initial-state_shifts_from_this_one_eV": [0.0, 0.09], "correction_for_the_hole's_images_already_included_eV": 2.27}}, {"line": "C 1s", "atom": "C5", "which_is": "C in Mg(iPr-amd)2, bonded to 3 H and C", "atoms_like_it_with_itself": 10, "bond_lengths_ang": {"H": [1.09, 1.09, 1.09], "C": [1.52]}, "height_over_the_clean_face's_outermost_heavy_atom_ang": 3.9, "binding_energy_eV": {"r²SCAN": 290.04, "HSE06": 290.07, "PBEsol": 290.04}, "shifts": [{"from": "free Mg(iPr-amd)2's C bonded to 3 H and C (the one at 289.96 eV in r²SCAN, 1.52 Å from its heavy neighbour)", "eV": {"r²SCAN": 0.08, "HSE06": 0.1, "PBEsol": 0.05}, "initial-state_part_in_r²SCAN_eV": 0.63, "final-state_part_in_r²SCAN_eV": -0.55}], "in_r²SCAN": {"bader_charge_without_and_with_the_hole_e": [0.02, -1.1], "species'_gain_of_bader_electrons_with_the_hole": 0.06, "range_of_the_like_atoms'_initial-state_shifts_from_this_one_eV": [-0.13, 0.64], "correction_for_the_hole's_images_already_included_eV": 2.37}}, {"line": "O 1s", "atom": "O6", "which_is": "surface O bonded to H and Si, and to Mg of the species", "atoms_like_it_with_itself": 1, "bond_lengths_ang": {"H": [0.99], "Si": [1.66], "species Mg": [2.12]}, "hydrogen_bonds": ["donated to O, 1.80 Å from the H"], "height_over_the_clean_face's_outermost_heavy_atom_ang": -0.1, "binding_energy_eV": {"r²SCAN": 538.66, "HSE06": 538.63, "PBEsol": 538.54}, "shifts": [{"from": "the substrate's own line", "eV": {"r²SCAN": 0.68, "HSE06": 0.68, "PBEsol": 0.6}, "initial-state_part_in_r²SCAN_eV": 0.62, "final-state_part_in_r²SCAN_eV": 0.06}], "in_r²SCAN": {"bader_charge_without_and_with_the_hole_e": [-1.53, -0.94], "correction_for_the_hole's_images_already_included_eV": 2.13}}], "agreement_of_the_functionals": {"shifts_whose_sign_they_agree_on": 4, "shifts_whose_sign_they_disagree_on": 0, "other_shifts_within_0.1_eV_of_zero_in_one_or_more": 2, "their_mean_span": "0.07 eV, or 17% of the shifts' mean size"}, "clean_face's_top_atoms'_binding_energies_in_r²SCAN_eV": ["O bonded to H and Si, 0.3 Å deep: 538.52", "O bonded to 2 Si, 1.3 Å deep: 538.13", "O bonded to 2 Si, 1.9 Å deep: 538.04", "O bonded to 2 Si, 2.9 Å deep: 537.98"], "structure": {"about": "In Å, with z along the outward normal. The atoms with lines are numbered, and the rest of the species and the slab's nearest atoms follow.", "cell_ang": [[12.857, 0.0, 0.0], [-2.052, 12.692, 0.0], [0.0, 0.0, 23.0]], "atoms": ["Mg1 0.00 0.00 0.00", "N2 -2.13 0.22 0.23", "C3 3.11 0.14 1.21", "C4 1.74 -1.79 0.73", "C5 2.85 1.36 2.08", "O6 0.85 0.28 -1.92", "C -1.10 -3.97 -0.27", "C 0.21 -3.65 0.44", "C 0.10 -4.01 1.92", "N 0.57 -2.24 0.21", "C 2.89 -2.71 1.05", "N 1.84 -0.49 0.86", "C 3.87 0.53 -0.06", "H -1.95 -3.52 0.25", "H -1.26 -5.05 -0.31", "H -1.11 -3.60 -1.29", "H 0.97 -4.30 -0.01", "H -0.19 -5.06 2.03", "H 1.03 -3.86 2.45", "H -0.67 -3.40 2.40", "H 3.14 -2.68 2.12", "H 2.68 -3.74 0.78", "H 3.78 -2.39 0.50", "H 3.73 -0.56 1.78", "H 3.78 1.82 2.38", "H 2.27 2.09 1.52", "H 2.28 1.09 2.97", "H 3.29 1.24 -0.65", "H 4.83 0.99 0.19", "H 4.06 -0.35 -0.68", "C 0.73 3.74 -0.53", "C -0.43 3.41 0.41", "C -0.13 3.83 1.84", "N -0.74 1.99 0.31", "C -1.95 1.53 0.56", "C -3.07 2.36 1.11", "C -3.27 -0.51 0.80", "C -3.86 -1.46 -0.24", "C -2.83 -1.25 2.06", "H 1.02 4.79 -0.44", "H 1.60 3.12 -0.31", "H 0.44 3.56 -1.57", "H -1.29 4.00 0.05", "H -0.98 3.63 2.50", "H 0.73 3.29 2.23", "H 0.09 4.90 1.89", "H -3.99 2.20 0.54", "H -3.28 2.07 2.14", "H -2.84 3.42 1.09", "H -4.06 0.18 1.08", "H -4.57 -2.16 0.22", "H -3.08 -2.04 -0.74", "H -4.41 -0.91 -1.01", "H -2.01 -1.93 1.82", "H -2.46 -0.54 2.81", "H -3.65 -1.82 2.50", "H 1.10 -0.65 -2.13", "H 0.89 -2.46 -1.32", "H -2.44 0.36 -1.35", "Si 1.09 1.20 -3.27", "O 4.74 -2.58 -1.76", "O 1.32 0.12 -4.45", "O -2.96 3.64 -1.86", "O -0.23 2.07 -3.58", "O 1.18 -2.44 -2.31", "O -2.62 0.67 -2.30", "H 4.50 -3.52 -1.76", "O -0.56 -3.79 -3.91", "O -3.06 -4.00 -3.13", "O 2.34 2.22 -3.15", "H -2.74 2.69 -1.89", "Si -2.04 -3.17 -4.07", "O -4.27 -0.70 -3.96", "H -5.25 3.54 -1.85", "O 3.51 -1.04 -3.58", "Si 4.85 -1.88 -3.21", "O -1.40 5.47 -3.12", "O -1.93 -1.63 -3.59", "Si 0.97 -3.39 -3.60", "Si -2.76 -0.24 -3.63"]}, "run_times": ["the ground state of a slab in VASP, in PBEsol and then r²SCAN and then HSE06, with its answer to a field (167 atoms): 1,568 s on 16 vCPUs (Intel Xeon).", "a core hole of a slab in VASP, in PBEsol and then r²SCAN and then HSE06, 6 runs (167 atoms): 896 to 1,126 s each on 16 vCPUs (AMD EPYC, Intel Xeon)."]}